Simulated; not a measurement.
{"formula": "MgWO4", "space_group": "P2/c", "property": "band gap under pressure", "method": {"name": "r²SCAN, from cells of slightly less and more volume with the shape and atoms relaxed, at 0 K", "program": "dft", "known_error": "In our tests of r²SCAN on nine mostly stiff crystals without moments, the gap's dE/d ln V was on average 1.0 eV from the measured one and its dE/dP 7 meV per GPa, though a soft crystal's error per GPa can be many times that."}, "notes": ["The slopes leave out spin–orbit coupling, which can change them.", "The remaining notes are on the crystal's structure and ground state.", "In a wide-gap oxide of Ti, V, Nb, Ta, Mo or W, the gap in r²SCAN is typically 0 to 15% below the measured edge of absorption, by our tests."], "caution": "Some of these results are doubtful; see the notes after them.", "structure": {"cell": {"a": 4.685, "b": 5.687, "c": 4.923, "beta": 90.5}, "sites": [["Mg", "2e", 0, 0.1712, 0.25], ["W", "2f", 0.5, 0.6827, 0.25], ["O", "4g", 0.243, 0.1229, 0.5995], ["O", "4g", 0.284, 0.3925, 0.0634]], "relaxed_in": "r²SCAN", "starting_structure": "a measured one from the Crystallography Open Database"}, "values": {"gap_slope_with_pressure_meV_per_GPa": 6.6, "gap_slope_with_log_volume_eV": -0.98, "least_direct_gap_slope_with_log_volume_eV": -1.23, "hydrostatic_bulk_modulus_GPa": 149}, "measured": ["The measured bulk modulus is 160 ± 13 GPa, by high-pressure x-ray diffraction, on a powder (Ruiz-Fuertes et al., arXiv:0911.5609, 2009).", "Crystals usually soften as they warm, so a modulus that is measured at room temperature tends to lie below the true one at 0 K.", "Measured: bulk modulus 160 GPa (wolframite, powder, high-pressure x-ray diffraction).", "Measured: pressure slope of the gap 13 meV/GPa (wolframite, single crystal, direct gap, approximate slope, up to 10 GPa, optical absorption)."], "ground_state": {"method": "r²SCAN", "program": "dft", "energy_above_hull_meV_per_atom": 0, "band_gap_eV": 3.8, "band_gap_with_spin_orbit_eV": 3.78, "magnetic_order": "none"}, "notes_on_the_results": {"notes": ["With 2% less and more volume (steps of 0.02 in ln V), and the shape and atoms relaxed, the pressure changes by +3.12 and −2.82 GPa, which is a bulk modulus of 149 GPa. Each 1% of volume changes a by 0.37%, b by 0.38% and c by 0.26%, and the angles too.", "The r²SCAN gap changes by +20 meV when squeezed and by −19 meV when stretched, so dE/d ln V is −0.98 eV and dE/dP is 6.6 meV per GPa.", "The least direct gap changes by +25 meV when squeezed and by −24 meV when stretched, so its dE/d ln V is −1.23 eV and its dE/dP is 8.3 meV per GPa.", "A slope of under 1 eV in the volume is within the method's error, so even its sign is unsure.", "The remaining notes are on the crystal's structure and ground state.", "Only estimates put some other structures of this formula higher, so one may still be lower. They rest partly on a stored DFT result in the DFT code's r²SCAN, and partly on a structure that a learned potential relaxed, and DFT didn't."]}, "run_times": {"this_property": ["r²SCAN relaxation in a fixed cell, 7 runs (12 atoms, 300 k-points): from 16 s (2 steps) to 86 s (7 steps) on 16 vCPUs, summing to 4.7 min.", "r²SCAN single point with band energies, 3 runs (12 atoms, 72 k-points): from 10 s to 14 s (both of those: bands at 97 k-points) on 4 vCPUs, summing to 35 s.", "Together these used 78 vCPU-minutes."]}}